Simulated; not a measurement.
{"formula": "NiS2O6F2", "space_group": "P-3", "property": "magnetic ordering temperature, exchange couplings and magnons", "method": {"name": "r²SCAN+U+rVV10 (U = 2.4 eV on Ni) fit to collinear orders' energies, with a classical Monte Carlo", "program": "The DFT code and UppASD 6.0.2", "known_error": "On oxides and fluorides with a U it was mostly too low, and came within a quarter of the measured ordering temperature for 7 of 9 in our first test but only 1 of 11 in a second, where it gave 0.1 to 2 times the measured one, and it was far too high for a ferromagnetic iodide."}, "notes": ["These values belong to the calculated collinear order, which may well not be the real one, and another order would have others.", "The couplings are from the energies of collinear orders, with the relaxed crystal held. 6 runs were made, in cells of up to 22 atoms. The k-meshes have 36 to 50 points.", "They are fitted to E = −Σ J e·e over pairs of unit vectors, so a positive J favours parallel spins. There are 3 couplings, out to 8.3 Å, which take in those of longer bonds. They have as many terms as there are energies, so nothing tests the fit.", "The model leaves out anisotropy, which can hold a collinear order against a small gain.", "The Curie–Weiss temperature is much rougher than an ordering temperature, and can have the wrong sign where couplings compete.", "A coupling's neighbours are the number of such pairs that an atom of its first site has, on average.", "With the same couplings, quantum spins S would have mean-field and Curie–Weiss temperatures (S + 1)/S times as large as these classical ones.", "With a U the couplings and magnons may still be too strong. Classical spins order too low, which can hide that in the temperature.", "The remaining notes are on the crystal's structure and ground state.", "In our tests on oxides of divalent Mn or Ni, the gap in r²SCAN with a U was mostly too narrow, by up to 1.8 eV.", "r²SCAN+U+rVV10 can choose the wrong magnetic order, or give one to a crystal that really has none."], "caution": "Some of these results are doubtful; see the notes after them.", "values": {"curie_temperature_K": null, "mean_field_temperature_K": null, "curie_weiss_temperature_K": 4.7, "model_keeps_the_order": false, "magnon_bandwidth_meV": null, "mean_spins_with_what_they_induce_μB": {"Ni": 2.0}, "chief_couplings": [{"pair": "Ni–Ni", "distance_Å": 4.89, "neighbours": 6, "J_meV": 0.21}, {"pair": "Ni–Ni", "distance_Å": 6.68, "neighbours": 2, "J_meV": 0.0}, {"pair": "Ni–Ni", "distance_Å": 8.28, "neighbours": 6, "J_meV": 0.0}]}, "structure": {"cell": {"a": 4.89, "c": 6.679}, "sites": [["Ni", "1a", 0, 0, 0], ["S", "2d", "1/3", "2/3", 0.2304], ["O", "6g", 0.0622, 0.3645, 0.1803], ["F", "2d", "1/3", "2/3", 0.4634]], "relaxed_in": "r²SCAN+U+rVV10 (U = 2.4 eV on Ni)", "starting_structure": "a calculated one from the Alexandria database"}, "ground_state": {"method": "r²SCAN+U+rVV10", "program": "dft", "energy_above_hull_meV_per_atom": 0, "magnetic_order": "ferromagnetic", "kind_of_order_is_decided_in_this_method": false}, "notes_on_the_results": {"notes": ["All of one atom's couplings add up to: Ni +1.22 meV.", "Cooled in UppASD, the model ends in another collinear order, 0.01 meV per spin below this order. That gain is 2.0% of the cooled state's energy. In that state the Ni–Ni pairs at 6.68 Å that are parallel in this order have a mean cosine of −1.00, and the Ni–Ni pairs at 8.28 Å that are parallel in this order have a mean cosine of −1.00.", "In a classical Monte Carlo (UppASD) the cooled state orders at 2.7 K, against 4.8 K in mean field. Since that state isn't the collinear order that was calculated, neither of its temperatures is given as a value. In one direction its order has next to no stiffness, since its layers or chains are hardly coupled or since couplings cancel, and a lone layer or chain of such spins never quite orders. So the Monte Carlo's figure is only an estimate: the temperature at which the order spreads across the finite sample that was simulated, or across one of its layers. Whether and where the real crystal orders would depend on its anisotropy and on quantum fluctuations, which are left out.", "The remaining notes are on the crystal's structure and ground state.", "The magnetic order is undecided, since the lowest states are too close to rank with confidence."]}, "run_times": {"this_property": ["r²SCAN+U+rVV10 single point, 6 runs (22 atoms, spin-polarised): from 6 s (50 k-points) to 10 s (45 k-points) on 16 vCPUs (AMD EPYC), summing to 48 s.", "UppASD, classical Heisenberg Monte Carlo temperature scan with the model's ground state (1 spin and 7 couplings per cell, supercells of some thousands of spins): 24 s on 16 vCPUs (Intel Xeon).", "Together these used 19 vCPU-minutes."]}}